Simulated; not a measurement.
{"formula": "Ba2VSe4", "space_group": "P2_1/m", "property": "surface energy and work function", "of": {"face": "(1 0 -1)", "termination": "Ba, with Se at 0.33 Å beneath it as cut"}, "method": {"name": "r²SCAN+rVV10 on a slab", "program": "dft", "known_error": "In our r²SCAN tests on four faces of Fe and Ni, work functions were 0.25 to 1.0 eV too low, and Fe's mean surface energy matched measurement; other magnets' are untested."}, "notes": ["The slab was started in the crystal's magnetic order, and no other was tried at the face.", "The surface stress is rough: in our test on one face of a metal, it went from 0.8 to 1.9 N/m with the mesh and the thickness.", "The moments are sizes, for each element's outermost atoms, however deep those lie. Each is within a sphere whose radius is about 0.4 of its atom's shortest bond, so a change in that bond at the face changes the value by that alone.", "The cut breaks 12.1 Ba–Se (3.29 to 3.78 Å) bonds per nm², for the two new faces together.", "The slab is bare and stoichiometric. A learned potential (PET-OMat) chose its cut and starting positions, from which r²SCAN+rVV10 relaxed it. A reconstruction may have been missed, and no other thickness was tried.", "The remaining notes are on the crystal's structure and ground state.", "r²SCAN+rVV10 can choose the wrong magnetic order, or give one to a crystal that really has none."], "caution": "Some of these results are doubtful; see the notes after them.", "values": {"surface_energy_J_per_m2": 0.39, "work_function_eV": 3.23, "tensile_surface_stress_averaged_over_directions_N_per_m": 0.2, "outer_atoms_move_out_from_slab_middle_A": {"Ba": -0.19}, "moment_within_spheres_of_topmost_atoms_μB": {"V": 0.91}, "their_moment_within_spheres_in_the_crystal_μB": {"V": 0.96}}, "structure": {"cell": {"a": 6.949, "b": 6.888, "c": 9.328, "beta": 109.42}, "sites": [["Ba", "2e", 0.1964, 0.25, 0.4156], ["Ba", "2e", 0.2907, 0.25, 0.9617], ["V", "2e", 0.7013, 0.25, 0.7863], ["Se", "2e", 0.862, 0.25, 0.0511], ["Se", "2e", 0.9182, 0.25, 0.6407], ["Se", "4f", 0.477, 0.5083, 0.7203]], "relaxed_in": "r²SCAN+rVV10", "starting_structure": "a calculated one from the Alexandria database", "slab": {"atoms": 56, "thickness_A": 12.7, "surface_cell": {"a": 11.81, "b": 11.82, "gamma": 71.3}}}, "ground_state": {"method": "r²SCAN+rVV10", "program": "dft", "energy_above_hull_meV_per_atom": 3, "magnetic_order": "ferromagnetic", "kind_of_order_is_decided_in_this_method": false}, "notes_on_the_results": {"notes": ["The atoms of so soft a crystal can stay where the learned potential left them, with forces under the limit, so the outer atoms' moves are unsure.", "The remaining notes are on the crystal's structure and ground state.", "The magnetic order is undecided, since an order that lay near or below parallel spins in rougher runs has no final run on this structure.", "A distortion to a lower symmetry shifts atoms by up to 0.01 Å, which is averaged out in the structure that is given.", "Calculated moments can open a gap as narrow as this crystal's in one that is really a metal, as r²SCAN's do in TaSe₂, though a real gap may also be wider."]}, "run_times": {"this_property": ["The learned potential PET-OMat, first guess at the structure, which DFT may not use (28 atoms): 11 s on 4 vCPUs (Intel Xeon).", "The learned potential PET-OMat, screening and relaxations of candidate slabs, 3 runs (at most 96 atoms): from 82 s (1 face) to 3.5 min (12 faces) on 16 vCPUs, summing to 6.5 min.", "r²SCAN+rVV10 relaxation in a fixed cell, 3 runs (56 atoms, spin-polarised, cell with vacuum): from 4.8 min (18 k-points, 5 steps) to 7.3 min (16 k-points, 5 steps) on 16 vCPUs (AMD EPYC), summing to 19 min.", "r²SCAN+rVV10 single point, 6 runs (spin-polarised): from 3.7 min (28 atoms, 275 k-points) to 7.2 min (56 atoms, 32 k-points, cell with vacuum) on 16 vCPUs (AMD EPYC), summing to 30 min.", "Together these used 15 vCPU-hours.", "These runs were for 3 cuts of its faces together."]}}